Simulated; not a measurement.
{"formula": "Pd4BiP", "space_group": "P2_1/m", "property": "relaxed structure and formation energy", "method": {"name": "r²SCAN", "program": "dft", "known_error": "On compounds other than oxides and halides in our tests, it missed measured formation enthalpies by 0.06 eV per atom and volumes by 1.6% on average. Its competing phases and elements may have used any of our builds. Put on one zero, their energies agreed within 0.13 meV per atom in nine of ten, but about one magnetic run in fifty ended in another state."}, "notes": ["A learned potential took the relaxation's first steps, and DFT finished it. No distortion of lower symmetry was looked for, except any that an order of spins or orbitals brings, so the crystal may be unstable against one.", "The values with spin–orbit coupling rest on a further run, with no atom moved. All the others leave it out. In our tests on four compounds of Pb, formation energies lay 0.12 eV per atom below measured enthalpies on average without the coupling, and 0.03 below with it.", "The hull is built from a list of measured and predicted phases of these elements, in the same method. Most of those were relaxed by a learned potential and then loosely by DFT, which in a few left the potential's cell as it was.", "In our tests the cohesive energies of 22 transition metals missed by 0.4 eV per atom on average, and a compound carries its elements' errors in proportion.", "Without spin–orbit coupling, which lowers free atoms of Tl, Pb, Bi and Po, the cohesive energy is too high.", "The states at the Fermi level are averaged over about 0.1 eV.", "A label such as Pd1 counts that element's sites, in the structure's order.", "Our list of phases has no other structure of this formula, so none was compared."], "structure": {"cell": {"a": 4.451, "b": 6.284, "c": 7.473, "beta": 99.11}, "sites": [["Pd", "2e", 0.1254, 0.25, 0.0523], ["Pd", "2e", 0.8037, 0.25, 0.6801], ["Pd", "4f", 0.3327, 0.5233, 0.7867], ["Bi", "2e", 0.2381, 0.25, 0.4353], ["P", "2e", 0.6103, 0.25, 0.9494]], "relaxed_in": "r²SCAN", "before_relaxation": {"source": "a calculated one from the Alexandria database", "space_group": "P2_1/m", "cell": {"a": 4.52, "b": 6.26, "c": 7.521, "beta": 99.44}, "sites": [["Pd", "2e", 0.1259, 0.25, 0.0505], ["Pd", "2e", 0.8001, 0.25, 0.6778], ["Pd", "4f", 0.3312, 0.5226, 0.7837], ["Bi", "2e", 0.2352, 0.25, 0.435], ["P", "2e", 0.6118, 0.25, 0.9505]]}}, "values": {"formation_energy_eV_per_atom": -0.348, "energy_above_hull_meV_per_atom": 91, "cohesive_energy_eV_per_atom": 4.03, "band_gap_eV": 0.0, "states_at_fermi_level_per_eV_per_atom": 0.41, "unenhanced_sommerfeld_coefficient_mJ_per_K2_per_mol_of_atoms": 0.97, "density_g_per_cm3": 10.71, "volume_Å3_per_atom": 17.2, "magnetic_order": "none", "formation_energy_with_spin_orbit_eV_per_atom": -0.321, "band_gap_with_spin_orbit_eV": 0.0, "states_at_fermi_level_with_spin_orbit_per_eV_per_atom": 0.41, "dimensions_of_bonding": 3, "is_polar": false, "nearest_neighbours_Å": {"Pd–P": 2.3, "Pd–Bi": 2.83}, "neighbours": {"Pd1": "2 P at 2.30 and 2.40 Å (142° apart), 1 Bi at 2.83 Å and 7 Pd at 2.88 to 2.92 Å", "Pd2": "1 P at 2.31 Å, 4 Bi (1 at 2.86, 1 at 2.87 and 2 at 3.26 Å) and 5 Pd at 2.92 Å", "Pd3": "2 P at 2.34 and 2.41 Å (92° apart), 6 Pd at 2.85 to 2.92 Å and 3 Bi (1 at 3.07, 1 at 3.11 and 1 at 3.15 Å)", "Bi": "11 Pd at 2.83 to 3.26 Å", "P": "7 Pd at 2.30 to 2.41 Å"}, "shortest_distances_of_other_pairs_Å": {"Bi–Bi": 3.94}, "lowest_mixture_of_other_formulas": [{"formula": "Pd3P", "space_group": "Pnma", "share_of_atoms": 0.667, "formation_energy_eV_per_atom": -0.509, "structure_is_from": "the Materials Project"}, {"formula": "PdBi", "space_group": "P6_3/mmc", "share_of_atoms": 0.333, "formation_energy_eV_per_atom": -0.298, "structure_is_from": "the Materials Project"}], "energy_above_that_mixture_meV_per_atom": 91}, "notes_on_the_results": {"notes": ["The formation energy is relative to fcc Pd (ferromagnetic in r²SCAN, unlike the real metal; the moments lower that metal by about 10 meV per Pd atom), rhombohedral Bi and black P (measured enthalpies usually start from red P or else from white P, which lies higher).", "No lower state came from starting with parallel spins."]}, "run_times": {"relaxation_and_ground_state": ["The learned potential PET-MAD, first guess at the structure, which DFT may not use (12 atoms): 16 s on 4 vCPUs (AMD EPYC).", "r²SCAN single point, 2 runs (12 atoms): 15 s (180 k-points, light settings) and 23 s (40 k-points, spin-polarised) on 4 vCPUs (Intel Xeon).", "r²SCAN single point, 3 runs (12 atoms): from 12 s (180 k-points, spin-polarised, light settings) to 17 s (440 k-points) on 16 vCPUs (Intel Xeon), summing to 46 s.", "r²SCAN relaxation (12 atoms, 168 k-points, 6 steps): 20 s on 16 vCPUs (Intel Xeon).", "r²SCAN single point with band energies (12 atoms, 224 k-points, bands at 324 k-points): 21 s on 16 vCPUs (Intel Xeon).", "r²SCAN single point with density of states (12 atoms, 96 k-points, 768-point k-mesh for the density of states): 23 s on 16 vCPUs (Intel Xeon).", "r²SCAN+SOC single point with density of states (12 atoms, 96 k-points, 768-point k-mesh for the density of states): 55 s on 16 vCPUs (Intel Xeon).", "Together these used 48 vCPU-minutes."]}}